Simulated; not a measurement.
{"formula": "NaPr(SeO4)2", "space_group": "P-1", "property": "elastic stiffness", "method": {"name": "r²SCAN, from the stresses under strains of about 1% with the atoms relaxed, at 0 K", "program": "our DFT code", "known_error": "In our tests of r²SCAN on semiconductors and insulators without moments, the bulk modulus was typically 6% from the measured one (167 crystals), and the shear modulus 4%, mostly too high (57)."}, "notes": ["The constants are the independent ones, in Voigt's notation, with x along a and y in the plane of a and b.", "The first three moduli are a polycrystal's, as Hill's means of Reuss's and Voigt's bounds, and they give the sound speeds and the Debye temperature. The hydrostatic bulk modulus is a single crystal's, in the limit of zero pressure. The minimum conductivity is Cahill's estimate of what vibrations alone would carry in the same solid fully disordered, at high temperature, and isn't the crystal's.", "An elastically stable crystal can still have unstable vibrations.", "With 4f held in the core, any softening from those electrons' order or their response to a strain is left out. In our tests on 19 such crystals of trivalent lanthanides, eight of them elements, the bulk modulus was typically 4% from the measured one.", "The remaining notes are on the crystal's structure and ground state.", "Pr is calculated as trivalent, with its 4f electrons held in the core, so their moment and levels are left out. Its PAW file is pslibrary's, regenerated with an added f projector that was set by agreement with VASP.", "Pr's filled 4f level can really lie above the anions' bands, and narrow the gap greatly.", "The gap in r²SCAN is usually too narrow, unless a real 4f level lies inside it."], "structure": {"cell": {"a": 6.611, "b": 7.158, "c": 7.382, "alpha": 80.85, "beta": 82.91, "gamma": 89.58}, "sites": [["Na", "2i", 0.0723, 0.1915, 0.2171], ["Pr", "2i", 0.3566, 0.694, 0.3009], ["Se", "2i", 0.1339, 0.3146, 0.7162], ["Se", "2i", 0.4274, 0.7856, 0.7883], ["O", "2i", 0.0058, 0.8534, 0.3381], ["O", "2i", 0.0327, 0.5161, 0.2613], ["O", "2i", 0.2575, 0.2443, 0.8932], ["O", "2i", 0.2725, 0.7972, 0.9784], ["O", "2i", 0.2859, 0.7865, 0.6201], ["O", "2i", 0.3213, 0.3871, 0.5481], ["O", "2i", 0.4096, 0.0356, 0.2593], ["O", "2i", 0.4358, 0.4052, 0.1812]], "relaxed_in": "r²SCAN", "starting_structure": "a calculated one from the Materials Project"}, "values": {"bulk_modulus_GPa": 56.7, "shear_modulus_GPa": 24.3, "young_modulus_GPa": 63.8, "poisson_ratio": 0.31, "elastically_stable": true, "elastic_constants_GPa": {"C11": 120, "C12": 36.4, "C13": 29.2, "C22": 114, "C23": 34.8, "C33": 98.5, "C44": 14.2, "C55": 19.9, "C66": 27.6, "C14": -4.8, "C15": -6.9, "C16": 5.6, "C24": -3.3, "C25": -0.2, "C26": 7.5, "C34": -6.3, "C35": 6.2, "C36": 10.0, "C45": 5.6, "C46": 0.0, "C56": -2.5}, "density_g_per_cm3": 4.37, "hydrostatic_bulk_modulus_GPa": 54.0, "bulk_modulus_bounds_GPa": [54.0, 59.3], "shear_modulus_bounds_GPa": [20.8, 27.8], "universal_anisotropy_index": 1.8, "bulk_over_shear_modulus": 2.33, "young_moduli_along_x_y_z_GPa": [102, 95.0, 75.7], "linear_compressibilities_along_x_y_z_per_TPa": [5.12, 5.28, 8.09], "longitudinal_sound_speed_km_per_s": 4.52, "transverse_sound_speed_km_per_s": 2.36, "mean_sound_speed_km_per_s": 2.64, "debye_temperature_K": 324, "minimum_lattice_thermal_conductivity_W_per_m_K": 0.87}, "ground_state": {"method": "r²SCAN", "program": "our DFT code", "energy_above_hull_meV_per_atom": 0, "magnetic_order_without_4f_moments": "none"}, "run_times": {"this_property": ["Our DFT code, r²SCAN relaxation in a fixed cell for the elastic constants, 13 runs (24 atoms, 60 k-points): from 19 s (4 steps) to 33 s (6 steps) on 16 vCPUs (AMD EPYC), summing to 6.1 min."]}}